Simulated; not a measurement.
{"formula": "Mg2Ag3Zn2", "space_group": "C2/m", "property": "orbital make-up of the electronic states", "method": {"name": "r²SCAN, with Löwdin's projections of the states", "program": "our DFT code", "known_error": "In our tests on 61 crystals, our DFT code and VASP agreed within 0.05 eV on a centre and 1 point on a share nine times in ten, but another choice of orbitals often changes a share by 10 to 60% of itself, and typically moves a centre by 0.1 eV, or by 0.3 for an early metal's d and 0.7 for a metal's p."}, "notes": ["Our DFT code projects the states on free atoms' orbitals, made orthogonal by Löwdin's method, and our own script averages over energy, so counts and shares are approximate.", "A shell's centre is the mean energy of the middle 80% of its filled states, over all its element's atoms, and its marks are the means around their 10% and 90% points. Its count includes its share of the bonds, so a formally empty shell has one too.", "In our tests against measurement (in arXiv:1505.05245 and arXiv:2007.11150), r²SCAN put the d states of Zn and Cd 1.6 to 3.2 eV too high.", "Energies are from the Fermi level, and states are counted down to −12 eV, or −17 for Zn 3d. A shell may have gaps between its marks, so its centre is a mean and needn't be a level. Weight in a distant band can pull a mark far out, and the centre too.", "Densities of states are of both spins, and are converged to about 5%, except beside narrow peaks and in dips. Those at the Fermi level are averaged over about 0.1 eV, so beside a steep edge they take in its tail."], "caution": "Some of these results are doubtful; see the notes after them.", "values": {"filled_shells": {"Ag 4d": {"electrons_per_atom": 9.9, "centre_eV": -5.37, "lower_mark_eV": -6.3, "upper_mark_eV": -4.4}, "Zn 3d": {"electrons_per_atom": 10.0, "centre_eV": -7.81, "lower_mark_eV": -8.1, "upper_mark_eV": -7.3}}, "states_at_the_fermi_level_per_eV_per_atom": 0.25, "mean_states_per_eV_per_atom_in_ranges_from_the_fermi_level": {"−1.5 to 0 eV": 0.27, "−0.3 to 0 eV": 0.24, "0 to 0.3 eV": 0.24, "0 to 1.5 eV": 0.22}, "shares_at_the_fermi_level_percent": {"Ag 4d": 5, "Zn 3d": 1, "the rest": 94}, "states_at_the_fermi_level_per_eV_per_atom_of_its_element": {"Ag 4d": 0.03, "Zn 3d": 0.005}}, "structure": {"cell": {"a": 9.617, "b": 4.494, "c": 5.446, "beta": 86.86}, "sites": [["Mg", "4i", 0.4134, 0, 0.2766], ["Ag", "2a", 0, 0, 0], ["Ag", "4i", 0.2865, 0, 0.8196], ["Zn", "4i", 0.1271, 0, 0.4156]], "relaxed_in": "r²SCAN", "starting_structure": "a calculated one from the Alexandria database"}, "ground_state": {"method": "r²SCAN", "program": "our DFT code", "energy_above_hull_meV_per_atom": 40, "magnetic_order": "none"}, "notes_on_the_results": {"notes": ["Within 1.5 eV of the Fermi level the density of states, per eV and atom and averaged over about 0.1 eV, is highest (0.32) at −1.35 eV. Within 1.5 eV of the Fermi level it is lowest (0.19) at +1.20 eV.", "The rest of the states lies in shells that aren't named, such as most elements' outer s, or in no orbital, as between the atoms. At the Fermi level it is so large that the named shells are a poor description. Most metals' empty p shells aren't projected on, so their neighbours' counts and shares take in part of that weight.", "The remaining notes are on the crystal's structure and ground state.", "The crystal's relaxation moved far from the starting structure."]}, "run_times": {"this_property": ["Our DFT code, r²SCAN single point with density of states (7 atoms, 567 k-points, 3,072-point k-mesh for the density of states): 59 s on 16 vCPUs (Intel Xeon)."]}}